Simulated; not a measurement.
{"formula": "Ca2Cu3InGa4", "space_group": "P-4m2", "property": "Bader charges", "method": {"name": "r²SCAN, with Bader's analysis of the density", "program": "our DFT code", "known_error": "In our tests on over 100 crystals, our DFT code's and VASP's mean charges of an element differed by 0.01 e in the median, and by about 0.3 e at most, in perchlorates, where our DFT code's match a calculation with all the electrons."}, "notes": ["Sites are numbered by element in the order of the structure's list, and are given only where an element's atoms differ by 0.05 e or more.", "A Bader charge is not an oxidation state: in a salt it's usually smaller, and in an alloy it also counts how the atoms share the space.", "Our own script averages the atoms' charges, and gives any maximum of the density on a bond between two like atoms of a non-metal or metalloid to those atoms.", "Electrons between the atoms, as in an electride, count as an atom's unless the density has a maximum there."], "structure": {"cell": {"a": 4.174, "c": 10.689}, "sites": [["Ca", "2g", 0, 0.5, 0.2621], ["Cu", "1a", 0, 0, 0], ["Cu", "2g", 0, 0.5, 0.6235], ["In", "1b", 0.5, 0.5, 0], ["Ga", "1c", 0.5, 0.5, 0.5], ["Ga", "1d", 0, 0, 0.5], ["Ga", "2g", 0, 0.5, 0.8463]], "relaxed_in": "r²SCAN", "starting_structure": "a calculated one from the Alexandria database"}, "values": {"mean_charges_e": {"Ca": 1.4, "Cu": -0.54, "In": -0.07, "Ga": -0.28}, "charges_of_unlike_sites_e": {"Cu1": -0.34, "Cu2": -0.64, "Ga1": -0.11, "Ga2": -0.11, "Ga3": -0.45}, "mean_basin_volumes_Å3": {"Ca": 14.2, "Cu": 18.2, "In": 22.8, "Ga": 20.1}}, "ground_state": {"method": "r²SCAN", "program": "our DFT code", "energy_above_hull_meV_per_atom": 48, "magnetic_order": "none"}, "run_times": {"this_property": ["Our DFT code, r²SCAN single point with Bader charges (10 atoms, 486 k-points): 50 s on 4 vCPUs (AMD EPYC)."]}}